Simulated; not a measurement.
{"formula": "V2O3", "space_group": "R-3c", "property": "sound speeds, the Debye temperature, and rough estimates of the thermal conductivity", "method": {"name": "Christoffel's equation for sound, starting from the crystal as relaxed in PBE", "program": "dft", "run_in": "PBE", "by_quantity": ["Debye temperature, longitudinal speed of sound, transverse speed of sound: PBE, from the elastic constants"], "in_general": "The elastic constants, from strained cells in the ground state's own method, give the speeds and the Debye temperature. Cahill's model gives the conductivity of a glass, and Slack's formula a rough one for the crystal, with no scattering calculated and the anharmonicity guessed from Poisson's ratio. In our test on 51 measured crystals, with r²SCAN's elastic constants, Slack's was typically off by a factor of 2.6, either way. The ground state's own program gives the stresses. Our own scripts fit the elastic constants to them, and apply the published formulas.", "caveats": ["The ground state's runs didn't search the filling of the open d or f shell, so a state of lower energy, perhaps with a gap, may have been missed."]}, "values": {"longitudinal_sound_speed_of_a_polycrystal_in_km/s": 8.16, "shear_sound_speed_of_a_polycrystal_in_km/s": 4.38, "Debye_mean_of_the_sound_speeds_in_km/s": 4.85, "highest_sound_speed_in_any_direction_in_km/s": 8.82, "lowest_sound_speed_in_any_direction_in_km/s": 3.84, "acoustic_impedance_of_a_polycrystal_in_MRayl": 41.1, "Debye_temperature_from_the_elastic_constants_in_K": 674, "least_lattice_thermal_conductivity_at_300_K_by_Cahill's_model_in_W/(m_K)": 1.5, "lattice_thermal_conductivity_at_300_K_by_Slack's_formula_in_W/(m_K)": null}, "structure": {"cell": {"a": 4.892, "c": 14.284}, "sites": [["V", "12c", 0, 0, 0.1572], ["O", "18e", 0.3205, 0, 0.25]], "relaxed_in": "PBE", "starting_structure": "a measured one from the Crystallography Open Database"}, "notes_on_the_results": {"notes": ["Sound, from the elastic constants by the DFT code's PBE: in a polycrystal 8.16 km/s lengthwise and 4.38 in shear, from a bulk modulus of 206 GPa, a shear modulus of 96.8 GPa and a density of 5.04 g/cm³. Its acoustic impedance is 41.1 MRayl.", "The three waves' speeds in km/s are 7.69, 5.20 and 3.95 along a; 8.25, 5.10 and 5.10 along c. Over all directions they range from 3.84 to 8.82.", "Debye temperature: 674 K, from a mean speed of 4.85 km/s, which is over the single crystal's directions and weights the slowest waves most.", "Cahill's model gives 1.50 W/(m K) at 300 K for the conductivity that its lattice would have as a glass, which is roughly the least that it could have.", "In PBE it is a metal, whose electrons carry and scatter heat, so Slack's estimate is left out."]}, "run_times": {"this_calculation": ["PBE relaxation in a fixed cell for the elastic constants, 9 runs (20 atoms, 770 k-points, spin-polarised): from 3.0 min to 18 min (both of those: 6 steps) on 16 vCPUs (Intel Xeon), summing to 71 min."]}}